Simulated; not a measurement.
{"formula": "Mg3Nb2O8", "space_group": "Cmce", "property": "point defect", "of": {"defect": "interstitial H"}, "method": {"name": "r²SCAN supercell at one k-point, searched from several starting structures in PBEsol, corrected for its size, and set against HSE06's band edges", "program": "VASP 6.6.1, with our DFT code for the band edges and the permittivity, and pydefect 0.10.1 for the correction"}, "notes": ["Charges from +1 to −1 were calculated, in a supercell of 78 atoms whose images lie 10.5 Å apart. There, at one mean-value k-point, away from Γ, VASP relaxed eleven defect structures with PBEsol, and then, with r²SCAN, the best at each charge that the defect held. A relaxation stops, often at its first step in the second functional, once it is predicted to gain under 4 meV more in the first or 8 meV in the second, and that gain is counted. One that runs out of steps may have up to 50 meV left. The size correction (after Kumagai and Oba) uses a static permittivity of 8.1 to 9.1 by axis.", "The remaining notes are on the crystal's structure and ground state.", "In a wide-gap oxide of Ti, V, Nb, Ta, Mo or W, the gap in r²SCAN is typically 0 to 15% below the measured edge of absorption, by our tests."], "caution": "Some of these results are doubtful; see the notes after them.", "values": {"host_band_gap_eV": 6.11, "stable_charges": [1, 0, -1], "transition_levels": [{"charges": "+1/0", "above_valence_band_eV": 4.49, "below_conduction_band_eV": 1.62, "kind": "electron localised at the defect"}, {"charges": "0/-1", "above_valence_band_eV": 4.55, "below_conduction_band_eV": 1.56}], "formation_energy_with_fermi_level_at_valence_band_top_eV": {"+1": -2.98, "0": 1.51, "-1": 6.06}, "formation_energy_with_fermi_level_in_mid_gap_eV": 0.07, "growth_for_these_energies": {"favours_the_defect": "most", "chemical_potentials_from_elements_at_0_K_eV": {"H": -0.71}, "in_equilibrium_with": ["H₂ gas at 1000 K and 1 bar"]}, "unpaired_electrons": {"+1": 0, "0": 1, "-1": 0}, "capture_of_a_carrier": {"charge_before": 0, "captures": "hole", "zero_phonon_line_eV": 4.49, "relaxation_energy_eV": 0.89, "mean_phonon_energy_meV": 94, "huang_rhys_factor": 9.5, "classical_barrier_to_nonradiative_capture_eV": 3.65, "emission_peak_if_radiative_eV": 3.6, "emission_width_at_300_K_eV": 0.7}}, "structure": {"cell": {"a": 6.124, "b": 11.861, "c": 8.574}, "sites": [["Mg", "4a", 0, 0, 0], ["Mg", "8e", 0.25, 0.1305, 0.25], ["Nb", "8f", 0, 0.1246, 0.6176], ["O", "8f", 0, 0.0012, 0.2423], ["O", "8f", 0, 0.2434, 0.2322], ["O", "16g", 0.2418, 0.1162, 0.4917]], "relaxed_in": "r²SCAN", "starting_structure": "a guess, made by putting other elements into another crystal's structure, and relaxing or resizing it with learned potentials"}, "ground_state": {"method": "r²SCAN", "program": "our DFT code", "energy_above_hull_meV_per_atom": 46, "magnetic_order": "none"}, "notes_on_the_results": {"notes": ["Aligned by the mean electrostatic potential, HSE06's valence-band top lies 0.75 eV below r²SCAN's, and its conduction-band bottom 0.39 eV above r²SCAN's, whose gap is 4.97 eV with the supercell's settings. Unless it is said below, a deep level stays put while those edges move, so its depth changes by that edge's shift.", "At the level (+1/0) the electron is localised on a single Nb (one with 6 O neighbours). Its energy is taken from the orbital that it fills, in the distorted cell with that orbital empty, since r²SCAN would spread it out, and moves with the conduction-band bottom from r²SCAN to HSE06.", "At a charge of +1, it has 1 O at 0.96 Å, and one Nb atom has moved 1.4 Å away from it. At a charge of −1, it has 2 Nb at 1.82 Å. At a charge of 0 the defect has the localised electron. 71% of its orbital is on one Nb. The Nb's 6 bonds to O, of 1.86 to 2.27 Å, lengthen by between 0.05 and 0.14 Å.", "At a charge of 0 the defect can capture a hole from the valence-band top, which frees 4.49 eV. The atoms then move, by 1.3 amu^½ Å in mass-weighted distance, and give 0.89 eV to phonons, so the emission peaks at 3.60 eV. Of that relaxation, 0.33 eV is the correction for the cell's size, mostly for the ions' polarisation beyond it. The motion and its forces are only those within the cell. By the forces that set off that motion, the phonons' mean energy is 94 meV, and so the Huang–Rhys factor is 9.5. That makes the band 0.68 eV wide at half its height in the cold, and 0.70 eV at 300 K. The two states' parabolas cross 3.6 eV up, which is the classical barrier to capture without light. Any error in HSE06's gap passes into these energies. Stiff modes rule the phonons' mean energy, so the Huang–Rhys factor is a lower bound. The hole is taken from its band's edge, though by this method it first traps itself in this crystal, by 0.57 eV, which would lower the zero-phonon line by as much. In our tests in GaN, this method's emission peaks were 0.15 to 0.9 eV too low.", "By this method an electron also traps itself in the perfect crystal, by 0.91 eV, so no more than the rest of its depth binds it to the defect.", "H₂ is taken as no richer than at 1000 K and 1 bar, and all else is at 0 K. Steam and hydrogen's other gaseous compounds are counted only as solids at 0 K, so in a crystal that hydrogen reduces easily the true formation energy is higher. With the Fermi level less than 2.98 eV above the valence-band top, or less than 0.05 eV below the conduction-band bottom, its energy is below zero, so it would form until it had pushed the Fermi level back.", "The charge 0 is stable by only 0.03 eV, which is within this method's error, so it may not be stable at all. Only its likeliest places were calculated, so a lower one may have been missed. Only the nearest neighbours are listed, so longer bonds may be left out. In such a compound of Nb, HSE06's gap may be too wide as well as too narrow, and the levels' depths err with it. The edges' error also passes into the formation energies of charged states, and of those with a shallow or localised carrier."], "on_the_method": {"known_error": "This sort of defect wasn't checked systematically, but donors' levels deeper than 0.1 eV were 0.4 eV from measured ones on average, and anion vacancies' 0.6 eV; formation energies were 0.5 eV off for Schottky and Frenkel pairs, nearly all in halides, and a like calculation of neutral oxygen vacancies was 0.8 eV off."}}, "run_times": {"this_property": ["Our DFT code, r²SCAN single point (26 atoms, 45 k-points): 11 s on 4 vCPUs (Intel Xeon).", "Our DFT code, HSE06 single point with band energies (26 atoms, 3×3×3 k-mesh, bands at 4 k-points): 2.0 min on 16 vCPUs (Intel Xeon).", "Our DFT code, r²SCAN single point with band energies (26 atoms, 90 k-points, bands at 4 k-points): 23 s on 4 vCPUs (Intel Xeon).", "Our DFT code, r²SCAN DFPT Γ-point phonons, permittivity and Born charges with their ground state (26 atoms, 45 k-points, further k-points of its own for the field's response): 55 s on 16 vCPUs (AMD EPYC).", "pydefect, finite-size charge corrections, 15 runs: 2 to 3 s each on 4 vCPUs, summing to 32 s.", "Its runs, timed or not, include those on the perfect crystal, and any on an element, but not those behind its hull of competing phases."]}}